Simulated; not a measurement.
{"formula": "NaLi2LaP2", "space_group": "P-3m1", "property": "phonon spectrum", "method": {"name": "harmonic phonons by finite displacements in r²SCAN", "program": "The DFT code for the forces and phonopy 4.13 for the interpolation, with our own scripts for the force constants and sums", "known_error": "In our tests of r²SCAN on insulators without moments, the highest optical frequency at Γ, without any longitudinal shift, was typically 1.3% from the measured one (91 crystals) and the entropy at 298 K 1.2% (62), with nine in ten within about 6 and 4%, but one soft polar mode was 30% too low."}, "notes": ["The force constants are from frozen waves at 8 distinct wavevectors, on a superlattice that is at least 14 Å across.", "The LO–TO splitting is from Born charges and ε∞ found by perturbation theory with r²SCAN.", "The optical frequencies at Γ are without the shift of the longitudinal modes.", "The sums over the modes are given whether or not the crystal survives to each temperature, and leave out anharmonicity and thermal expansion.", "An instability between the calculated wavevectors could be missed, as could a weak one to a uniform strain.", "The Debye temperature is that of a Debye spectrum with the same mean frequency, and can lie far from the usual one, which rests on the sound waves.", "The dispersion's lines are in the reciprocal axes of the conventional cell, and run from Γ up to the wave that doubles the primitive cell. A point with * is interpolated, which is least sure for the lowest branches, and can make a real mode imaginary. At ζ = 0 the longitudinal modes have their shift for that direction."], "structure": {"cell": {"a": 4.325, "c": 7.103}, "sites": [["Na", "1a", 0, 0, 0], ["Li", "2d", "1/3", "2/3", 0.1545], ["La", "1b", 0, 0, 0.5], ["P", "2d", "1/3", "2/3", 0.7521]], "relaxed_in": "r²SCAN", "starting_structure": "a calculated one from the Alexandria database"}, "values": {"has_imaginary_modes": false, "highest_frequency_cm-1": 419, "optical_frequencies_at_gamma_cm-1": [111, 111, 164, 188, 188, 202, 202, 202, 216, 281, 300, 387, 387, 394, 394], "highest_longitudinal_frequency_at_gamma_cm-1": 419, "frequencies_at_zone_boundary_cm-1": {"A": [59, 59, 86, 110, 110, 171, 171, 172, 213, 213, 216, 248, 299, 336, 385, 385, 395, 395], "M": [88, 89, 107, 148, 154, 175, 192, 194, 199, 201, 241, 253, 278, 296, 372, 393, 396, 402], "L": [88, 98, 117, 140, 148, 167, 175, 182, 200, 211, 248, 269, 272, 298, 372, 396, 399, 400]}, "dispersion_cm-1": {"(ζ, 0, 0)": {"ζ = 0": [0, 0, 0, 111, 127, 164, 188, 188, 202, 202, 216, 265, 281, 300, 387, 387, 394, 419], "ζ = 1/8*": [40, 40, 64, 116, 128, 165, 187, 193, 203, 203, 216, 260, 275, 300, 384, 391, 394, 416], "ζ = 1/4": [68, 71, 97, 130, 141, 171, 184, 186, 207, 216, 222, 252, 265, 299, 377, 396, 398, 408], "ζ = 3/8*": [83, 86, 105, 142, 153, 175, 184, 190, 205, 210, 235, 254, 269, 297, 372, 396, 396, 404], "ζ = 1/2": [88, 89, 107, 148, 154, 175, 192, 194, 199, 201, 241, 253, 278, 296, 372, 393, 396, 402]}, "(ζ, ζ, 0)": {"ζ = 0": [0, 0, 0, 111, 127, 164, 188, 188, 202, 202, 216, 265, 281, 300, 387, 387, 394, 419], "ζ = 1/6*": [75, 78, 99, 135, 146, 172, 179, 203, 207, 215, 224, 247, 263, 297, 382, 390, 402, 403], "ζ = 1/4": [89, 100, 108, 144, 152, 168, 183, 200, 212, 225, 233, 261, 265, 289, 378, 384, 397, 402], "ζ = 1/3*": [92, 114, 114, 144, 144, 165, 189, 189, 219, 236, 236, 268, 275, 275, 378, 381, 398, 398], "ζ = 1/2": [88, 89, 107, 148, 154, 175, 192, 194, 199, 201, 241, 253, 278, 296, 372, 393, 396, 402]}, "(0, 0, ζ)": {"ζ = 0": [0, 0, 0, 111, 111, 188, 188, 202, 202, 202, 216, 238, 300, 335, 387, 387, 394, 394], "ζ = 1/8*": [22, 22, 29, 111, 111, 184, 184, 198, 204, 204, 216, 240, 300, 335, 387, 387, 394, 394], "ζ = 1/4*": [40, 40, 56, 111, 111, 178, 178, 188, 208, 208, 216, 244, 299, 335, 386, 386, 394, 394], "ζ = 3/8*": [54, 54, 78, 111, 111, 173, 173, 177, 212, 212, 216, 247, 299, 336, 386, 386, 394, 394], "ζ = 1/2": [59, 59, 86, 110, 110, 171, 171, 172, 213, 213, 216, 248, 299, 336, 385, 385, 395, 395]}}, "density_of_states": {"bin_width_cm-1": 25, "percent_of_modes": [0, 0, 2, 9, 6, 7, 8, 11, 11, 7, 8, 6, 1, 0, 1, 15, 6]}, "mean_frequency_cm-1": 230, "mean_frequency_by_element_cm-1": {"Na": 178, "Li": 334, "La": 104, "P": 215}, "debye_temperature_of_the_mean_frequency_K": 441, "widest_gap_cm-1": 36, "branch_groups": [{"branches": 5, "range_cm-1": [0, 154], "kinetic_energy_percent": {"La": 55, "Na": 30}}, {"branches": 9, "range_cm-1": [162, 336], "kinetic_energy_percent": {"P": 60, "Li": 22, "Na": 15}}, {"branches": 4, "range_cm-1": [372, 419], "kinetic_energy_percent": {"Li": 90}}], "zero_point_energy_meV_per_atom": 42.8, "vibrational_free_energy_meV_per_atom": {"50 K": 43, "100 K": 40, "200 K": 27, "298 K": 4, "600 K": -108, "1000 K": -315}, "vibrational_entropy_J_per_K_mol_atoms": {"50 K": 1.8, "100 K": 7.3, "200 K": 18.4, "298 K": 26.7, "600 K": 43.1, "1000 K": 55.6}, "isochoric_heat_capacity_J_per_K_mol_atoms": {"50 K": 4.4, "100 K": 11.9, "200 K": 19.6, "298 K": 22.2, "600 K": 24.2, "1000 K": 24.7}, "isochoric_specific_heat_at_298_K_J_per_g_K": 0.56, "mean_on_site_force_constant_N_per_m": {"Na": 49, "Li": 48, "La": 104, "P": 89}, "rms_displacement_along_one_axis_at_298_K_Å": {"Na": 0.119, "Li": 0.127, "La": 0.083, "P": 0.086}, "rms_displacement_along_one_axis_at_0_K_Å": {"Na": 0.068, "Li": 0.09, "La": 0.036, "P": 0.052}, "rms_displacement_by_axis_at_298_K_Å": {"Na": {"c": 0.115, "perpendicular to c": 0.122}, "Li": {"c": 0.152, "perpendicular to c": 0.112}, "La": {"c": 0.084, "perpendicular to c": 0.083}, "P": {"c": 0.092, "perpendicular to c": 0.083}}}, "ground_state": {"method": "r²SCAN", "program": "dft", "energy_above_hull_meV_per_atom": 0, "magnetic_order": "none"}, "notes_on_the_results": {"notes": ["The zone's boundary is listed only where a wave doubles the cell. The softest mode there has 91% of its kinetic energy on La, and moves the atoms mostly perpendicular to c. La moves furthest.", "The remaining notes are on the crystal's structure and ground state.", "At its size, the gap in r²SCAN is typically 20 to 40% too narrow, by our tests, and can be under half the real one."]}, "run_times": {"this_property": ["r²SCAN single point, 9 runs (6 atoms, 288 k-points): 8 to 20 s each on 4 vCPUs (Intel Xeon), summing to 2.8 min.", "r²SCAN single point, 41 runs: from 7 s (12 atoms, 144 k-points) to 43 s (24 atoms, 72 k-points) on 16 vCPUs, summing to 13 min.", "r²SCAN DFPT permittivity and Born charges with their ground state (6 atoms, 243 k-points, further k-points of its own for the field's response): 8 s on 16 vCPUs (Intel Xeon).", "phonopy, phonon spectrum and thermal properties from given force constants (6 atoms): 2 s on 4 vCPUs (AMD EPYC).", "phonopy, phonon density of states from given force constants (6 atoms): 1 s on 4 vCPUs (AMD EPYC).", "phonopy, phonon dispersion from given force constants (6 atoms): 2 s on 4 vCPUs (AMD EPYC).", "Together these used 3.6 vCPU-hours."]}}